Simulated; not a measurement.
{"formula": "C12H14Cl2O4", "space_group": "C2/c", "property": "Bader charges", "method": {"name": "r²SCAN+rVV10, with Bader's analysis of the density", "program": "our DFT code", "known_error": "In our tests on over 100 crystals, our DFT code's and VASP's mean charges of an element differed by 0.01 e in the median, and by about 0.3 e at most, in perchlorates, where our DFT code's match a calculation with all the electrons."}, "notes": ["Sites are numbered by element in the order of the structure's list, and are given only where an element's atoms differ by 0.05 e or more.", "A Bader charge is not an oxidation state: in a salt it's usually smaller, and in an alloy it also counts how the atoms share the space.", "Our own script averages the atoms' charges, and gives any maximum of the density on a bond between two like atoms of a non-metal or metalloid to those atoms."], "caution": "The crystal's structure or ground state is in some doubt; see the notes after the results.", "structure": {"cell": {"a": 9.629, "b": 14.853, "c": 9.802, "beta": 112.91}, "sites": [["C", "8f", 0.0036, 0.0953, 0.4741], ["C", "8f", 0.0877, 0.0591, 0.9494], ["C", "8f", 0.0983, 0.0305, 0.4288], ["C", "8f", 0.1228, 0.3771, 0.4214], ["C", "8f", 0.1236, 0.3574, 0.6759], ["C", "8f", 0.2167, 0.3613, 0.5834], ["H", "8f", 0.0423, 0.3222, 0.3802], ["H", "8f", 0.0602, 0.4402, 0.407], ["H", "8f", 0.0445, 0.3014, 0.6379], ["H", "8f", 0.0593, 0.4196, 0.6635], ["H", "8f", 0.191, 0.3799, 0.3548], ["H", "8f", 0.1939, 0.3472, 0.7926], ["H", "8f", 0.2126, 0.1982, 0.3993], ["O", "8f", 0, 0.1747, 0.4415], ["O", "8f", 0.1816, 0.0603, 0.3581], ["Cl", "8f", 0.1898, 0.1354, 0.8949]], "relaxed_in": "r²SCAN+rVV10", "starting_structure": "a measured one from the Crystallography Open Database"}, "values": {"mean_charges_e": {"C": 0.37, "H": 0.04, "O": -1.14, "Cl": -0.19}, "charges_of_unlike_sites_e": {"C1": 1.06, "C2": 0.09, "C3": 0.68, "C4": -0.03, "C5": -0.01, "C6": 0.4, "H1": 0.06, "H2": 0.02, "H3": 0.05, "H4": 0.01, "H5": 0.01, "H6": 0.03, "H7": 0.07}, "mean_basin_volumes_Å3": {"C": 8.3, "H": 6.9, "O": 15.3, "Cl": 30.8}}, "ground_state": {"method": "r²SCAN+rVV10", "program": "our DFT code", "energy_above_hull_meV_per_atom": 267, "magnetic_order": "none"}, "notes_on_the_results": {"notes": ["The remaining notes are on the crystal's structure and ground state.", "Its volume ends 8% smaller and its cell's a ends 6% shorter than in the measured structure from which it began. The calculation leaves out thermal and zero-point expansion.", "In our tests on crystals of molecules, so narrow a gap in r²SCAN+rVV10 was typically 25 to 40% narrower than HSE06's, which may itself be too narrow."]}, "run_times": {"this_property": ["Our DFT code, r²SCAN+rVV10 single point with Bader charges (64 atoms, 64 k-points): 32 s on 16 vCPUs (AMD EPYC)."]}}